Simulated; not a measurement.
{"property": "core-level binding energies and their shifts (XPS)", "molecule": "Zn(iPr)2", "molecule_name": "diisopropylzinc", "structure_from": "One conformer of a single free molecule, which r²SCAN+rVV10 in our DFT code relaxed from the learned potential OrbMol's. Some such vapours are largely dimers, and some of these compounds may never have been made.", "series": ["Core levels of compounds of Zn, as free molecules, changing the ligands"], "definition": "A binding energy is the energy that takes one electron out of that atom's core shell, with the other electrons relaxed and the nuclei held, as in the main line of an X-ray photoelectron spectrum (XPS). It counts from the vacuum level. A shift is this line less the other, so that a positive one is a higher binding energy. Its initial-state part is the change in the depth of the shell's Kohn–Sham level without a hole, and its final-state part is the rest, which is negative where the hole is better screened. Satellites, multiplets and vibrations are left out.", "method": "Plane-wave PAW DFT in VASP 6.6.1, in r²SCAN, HSE06, RPBE and PBEsol, all on that one structure, with a cutoff of 450 eV, real-space projectors, Gaussian smearing of 0.05 eV and a cube 18 Å wide, with the Coulomb kernel cut off. The PAW files are Zn, C and H. Each energy is the difference of two self-consistent total energies, with and without the hole (ΔSCF). The hole is spherical and has no spin, and the rest of the core is frozen. The runs have no spin. The electron leaves the molecule. With a hole the bands' fillings are held, with few or no empty bands, so VASP's warnings of too few bands and of their order are expected. The energy is minimised until a step gains under 3 meV, or for at most 40 steps (twice, if those still gain over 30), in PBEsol from the ground state's orbitals, and then in each other functional from the last one's. That aims at the state which grows out of the ground state, though where the hole pulls an empty level down, electrons can drift into it. Charges are Bader's, from critic2, and count the hole's own. They're only a rough guide to a shift, since a hole makes its atom's basin swell, and the border between two atoms of one element moves easily.", "scale": "The calculation gives only differences, so each functional is made to match one measured line of each element, which no shift depends on: Zn 2p3/2 at 1021.8 eV from the Fermi level in zinc (as given by the X-Ray Data Booklet), with HSE06 made to match r²SCAN on ZnMe2 gas instead; C 1s at 290.84 eV in CH4 gas (as given by Wang and Chong, 2025). ", "known_errors": "Our lab check was on free molecules. r²SCAN missed 90 measured shifts between two gases or two atoms of one by 0.14 eV on average, or 7% of their mean size (HSE06 by 0.16 eV, RPBE by 0.21 eV and PBEsol by 0.17 eV), and by 0.8 at most, and had the right sign in 86 of the 86 of 0.2 eV or more. That met our own marks. It didn't cover all of this molecule's elements. The scale of Zn is set in a metallic crystal, and carries over to other materials less well. On such scales r²SCAN's binding energies of gases were off from measurements by -0.1 to +0.1 eV for Sn, -1.2 to -0.3 eV for Ti, -1.1 to -0.3 eV for Cr, +0.3 to +0.4 eV for Fe and +0.2 to +0.9 eV for Co (at most 0.3%), and no other element was tested. A distance between such a line and another element's has that error too, and shifts between like compounds should be surer. On the molecules by which we chose the PAW files, r²SCAN's shifts differed on average from those of all-electron PySCF, whose whole core relaxes, by 0.14 eV for Zn (6%; 3 molecules; 0.29 eV in the final-state part alone) and 0.05 eV for C (1%; 10 molecules; 0.03 eV in the final-state part alone). A line also depends on its structure: bonds 0.02 Å shorter moved one molecule's Hf 4f by 0.22 eV.", "lines": [{"line": "Zn 2p3/2", "atom": "Zn1", "which_is": "Zn bonded to 2 C", "atoms_like_it_with_itself": 1, "bond_lengths_ang": {"C": [1.94, 1.94]}, "binding_energy_eV": {"r²SCAN": 1028.25, "HSE06": 1028.23, "RPBE": 1028.11, "PBEsol": 1028.18}, "shifts": [{"from": "free ZnMe2's Zn bonded to 2 C", "eV": {"r²SCAN": -0.44, "HSE06": -0.45, "RPBE": -0.46, "PBEsol": -0.48}, "initial-state_part_in_r²SCAN_eV": -0.04, "final-state_part_in_r²SCAN_eV": -0.4}], "in_r²SCAN": {"bader_charge_without_and_with_the_hole_e": [0.73, 1.26]}}, {"line": "C 1s", "atom": "C2", "which_is": "C bonded to 3 H and C", "atoms_like_it_with_itself": 4, "bond_lengths_ang": {"H": [1.09, 1.09, 1.1], "C": [1.53]}, "binding_energy_eV": {"r²SCAN": 290.21, "HSE06": 290.23, "RPBE": 290.18, "PBEsol": 290.25}, "shifts": [{"from": "free CH4's C bonded to 4 H", "eV": {"r²SCAN": -0.63, "HSE06": -0.61, "RPBE": -0.66, "PBEsol": -0.59}, "initial-state_part_in_r²SCAN_eV": 0.16, "final-state_part_in_r²SCAN_eV": -0.79}], "in_r²SCAN": {"bader_charge_without_and_with_the_hole_e": [0.02, -1.06]}}, {"line": "C 1s", "atom": "C3", "which_is": "C bonded to H, 2 C and Zn", "atoms_like_it_with_itself": 2, "bond_lengths_ang": {"H": [1.1], "C": [1.53, 1.53], "Zn": [1.94]}, "binding_energy_eV": {"r²SCAN": 289.43, "HSE06": 289.45, "RPBE": 289.41, "PBEsol": 289.62}, "shifts": [{"from": "free CH4's C bonded to 4 H", "eV": {"r²SCAN": -1.41, "HSE06": -1.39, "RPBE": -1.43, "PBEsol": -1.22}, "initial-state_part_in_r²SCAN_eV": 0.15, "final-state_part_in_r²SCAN_eV": -1.56}], "in_r²SCAN": {"bader_charge_without_and_with_the_hole_e": [-0.27, -1.11]}}], "agreement_of_the_functionals": {"shifts_whose_sign_they_agree_on": 3, "shifts_whose_sign_they_disagree_on": 0, "their_mean_span": "0.11 eV, or 13% of the shifts' mean size"}, "structure": {"about": "In Å. The atoms with lines are numbered.", "atoms": ["Zn1 0.00 0.00 0.00", "C2 2.21 -1.85 -0.07", "C3 1.47 -0.92 0.88", "C -1.56 0.53 -2.37", "C -1.47 0.90 -0.89", "C -2.81 0.64 -0.19", "H -2.38 1.07 -2.87", "H -1.76 -0.54 -2.51", "H -0.64 0.76 -2.92", "H -1.26 1.98 -0.82", "H -3.08 -0.42 -0.21", "H -3.63 1.18 -0.69", "H -2.80 0.96 0.86", "C 1.00 -1.68 2.13", "H 3.06 -2.34 0.43", "H 2.62 -1.33 -0.94", "H 1.56 -2.65 -0.44", "H 2.17 -0.14 1.21", "H 0.29 -2.47 1.87", "H 0.51 -1.03 2.86", "H 1.84 -2.17 2.63"]}, "run_times": ["the ground state of a molecule in VASP, in PBEsol and then RPBE and then r²SCAN and then HSE06 (21 atoms): 253 s on 16 vCPUs (AMD EPYC).", "a core hole of a molecule in VASP, in PBEsol and then RPBE and then r²SCAN and then HSE06, 3 runs (21 atoms): 227 to 310 s each on 16 vCPUs (AMD EPYC)."]}